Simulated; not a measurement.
{"formula": "SrPd2Ga3", "space_group": "Cmcm", "property": "electric field gradients and quadrupole couplings", "method": {"name": "r²SCAN", "program": "our DFT code", "known_error": "In our tests on 74 crystals, 83 quadrupole couplings of various elements lay typically 10% from the measured ones, and within 25% four times in five, though small ones can be far off."}, "notes": ["The gradients are for atoms at rest. Vzz is the tensor's principal value of largest size. A coupling is the size of eQVzz/h, for the isotope's tabulated quadrupole moment Q (Stone, IAEA, INDC(NDS)-0833, 2021). A site's number counts its element's sites in the structure's order.", "The gradient at Pd is what is left of large parts that cancel. In our repeats of gradients over 0.3 × 10²¹ V/m² that passed our other checks, our DFT code's and VASP's sizes differed by over a quarter at 3 of 36 sites of Pd and 12 of 55 of Pt."], "caution": "Some of these results are doubtful; see the notes after them.", "structure": {"cell": {"a": 10.253, "b": 8.09, "c": 5.556}, "sites": [["Sr", "4c", 0, 0.1638, 0.25], ["Pd", "8e", 0.291, 0, 0], ["Ga", "4c", 0, 0.5655, 0.25], ["Ga", "8g", 0.1829, 0.7804, 0.25]], "relaxed_in": "r²SCAN", "starting_structure": "a calculated one from the Alexandria database"}, "values": {"sites": {"Sr": {"Vzz_1e21_V_per_m2": -3.86, "asymmetry": 0.28, "isotope": "87Sr", "quadrupole_coupling_size_MHz": 28.4, "highest_NQR_line_MHz": 4.71}, "Pd": {"Vzz_1e21_V_per_m2": -4.2, "asymmetry": 0.76, "isotope": "105Pd", "quadrupole_coupling_size_MHz": 67.1, "highest_NQR_line_MHz": 18.5}, "Ga1": {"Vzz_1e21_V_per_m2": -4.8, "asymmetry": 0.27, "Vzz_axis": "along a", "isotope": "69Ga", "quadrupole_coupling_size_MHz": 19.8, "highest_NQR_line_MHz": 10.0}, "Ga2": {"Vzz_1e21_V_per_m2": -7.7, "asymmetry": 0.38, "Vzz_axis": "at 35° to its shortest bond (to Pd)", "isotope": "69Ga", "quadrupole_coupling_size_MHz": 31.8, "highest_NQR_line_MHz": 16.3}}}, "ground_state": {"method": "r²SCAN", "program": "our DFT code", "energy_above_hull_meV_per_atom": 28, "magnetic_order": "none"}, "notes_on_the_results": {"notes": ["By Löwdin's projections, Ga1's p orbital along the axis of Vzz holds 0.80 electrons, and the two across it 0.73 each on average; Ga2's p orbital along the axis of Vzz holds 0.82 electrons, and the two across it 0.69 each on average. These counts move charge from anions to cations, so they compare only between sites with like neighbours, and to about 0.03 electron. In our tests an imbalance of under 0.2 electron followed the gradient poorly.", "At Sr and Pd, a coarser mesh of k-points may change the gradient by up to a quarter, or by 0.04 × 10²¹ V/m² where it is small."]}, "run_times": {"this_property": ["Our DFT code, r²SCAN single point with electric field gradients (12 atoms, 900 k-points): 23 s on 16 vCPUs (AMD EPYC).", "Our DFT code, r²SCAN single point with electric field gradients (12 atoms, 360 k-points): 38 s on 4 vCPUs (AMD EPYC).", "Our DFT code, r²SCAN single point (12 atoms, 360 k-points): 85 s on 4 vCPUs (AMD EPYC).", "Together these used 14 vCPU-minutes."]}}